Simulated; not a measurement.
{"formula": "Co2MnFe3(PO4)6", "space_group": "R3", "property": "Bader charges", "method": {"name": "r²SCAN+U (U = 2.3 eV on Co, 1.7 eV on Mn and 2.5 eV on Fe), with Bader's analysis of the density", "program": "our DFT code", "known_error": "In our tests on over 100 crystals, our DFT code's and VASP's mean charges of an element differed by 0.01 e in the median, and by about 0.3 e at most, in perchlorates, where our DFT code's match a calculation with all the electrons."}, "notes": ["Sites are numbered by element in the order of the structure's list, and are given only where an element's atoms differ by 0.05 e or more.", "A Bader charge is not an oxidation state: in a salt it's usually smaller, and in an alloy it also counts how the atoms share the space.", "Our own script averages the atoms' charges, and gives any maximum of the density on a bond between two like atoms of a non-metal or metalloid to those atoms.", "The remaining notes are on the crystal's structure and ground state.", "In our tests on oxides, the gap in r²SCAN with a U missed measured ones by 0.5 eV on average, and was about as often too wide as too narrow.", "r²SCAN+U can choose the wrong magnetic order, or give one to a crystal that really has none."], "caution": "The crystal's structure or ground state is in some doubt; see the notes after the results.", "values": {"mean_charges_e": {"Co": 1.67, "Mn": 2.14, "Fe": 2.06, "P": 3.9, "O": -1.46}, "charges_of_unlike_sites_e": {"Co1": 1.81, "Co2": 1.52, "O1": -1.46, "O2": -1.5, "O3": -1.49, "O4": -1.5, "O5": -1.48, "O6": -1.41, "O7": -1.45, "O8": -1.4}, "mean_basin_volumes_Å3": {"Co": 9.7, "Mn": 6.6, "Fe": 7.5, "P": 2.8, "O": 14.8}}, "structure": {"cell": {"a": 8.514, "c": 20.249}, "sites": [["Co", "3a", 0, 0, -0.0013], ["Co", "3a", 0, 0, 0.4979], ["Mn", "3a", 0, 0, 0.6407], ["Fe", "3a", 0, 0, 0.1449], ["Fe", "3a", 0, 0, 0.3565], ["Fe", "3a", 0, 0, 0.8537], ["P", "9b", 0.0016, 0.2981, 0.2518], ["P", "9b", 0.0037, 0.7099, 0.7473], ["O", "9b", 0.012, 0.1778, 0.927], ["O", "9b", 0.0091, 0.2032, 0.3131], ["O", "9b", 0.0239, 0.817, 0.8092], ["O", "9b", 0.0176, 0.8299, 0.4242], ["O", "9b", 0.1322, 0.4671, 0.8556], ["O", "9b", 0.1476, 0.6727, 0.3521], ["O", "9b", 0.1723, 0.6869, 0.7357], ["O", "9b", 0.1693, 0.4934, 0.2435]], "relaxed_in": "r²SCAN+U (U = 2.3 eV on Co, 1.7 eV on Mn and 2.5 eV on Fe)", "starting_structure": "a calculated one from the Materials Project"}, "ground_state": {"method": "r²SCAN+U", "program": "our DFT code", "energy_above_hull_meV_per_atom": 41, "magnetic_order": "ferrimagnetic", "kind_of_order_is_decided_in_this_method": false}, "notes_on_the_results": {"notes": ["The remaining notes are on the crystal's structure and ground state.", "The magnetic order is undecided, since the runs disagree on how the lowest states rank.", "Against the structure on which the magnetic orders were first compared, the lowest one's relaxation strains the crystal by up to 1.0% and shifts atoms by up to 0.09 Å."]}, "run_times": {"this_property": ["Our DFT code, r²SCAN+U single point with Bader charges (36 atoms, 144 k-points, spin-polarised): 5.3 min on 16 vCPUs (AMD EPYC)."]}}